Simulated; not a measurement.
{"formula": "GdAu", "space_group": "Pm-3m", "property": "magnetic ground state among collinear orders", "method": {"name": "r²SCAN", "program": "dft", "known_error": "On compounds whose moments are Gd's in our tests, it told rightly whether a magnet has a net moment or is an antiferromagnet in 74 of 88, and gave a net moment to 14 of the 68 antiferromagnets. Its competing phases and elements may have used any of our builds. Put on one zero, their energies agreed within 0.13 meV per atom in nine of ten, but about one magnetic run in fifty ended in another state."}, "notes": ["The moments are spins alone, and a site's is that within a sphere whose radius is about 0.4 of its atom's shortest bond.", "The values with spin–orbit coupling rest on a further run, with no atom moved and the spins started along c. All the others leave it out.", "A real form can lie above another if it is made at high pressure or temperature. DFT can also misrank two forms, as r²SCAN puts rutile above anatase, and hcp Co above bcc.", "r²SCAN can choose the wrong magnetic order in a metal."], "caution": "Some of these results are doubtful; see the notes after them.", "values": {"magnetic_order": "antiferromagnetic", "kind_of_order_is_decided_in_this_method": true, "net_moment_μB_per_formula_unit": 0.0, "site_moments_μB": {"Gd": [7.18, -7.18]}, "with_spin_orbit": {"sizes_of_spin_moments_μB": {"Gd": 7.15}}, "without_it_on_the_same_k_points": {"sizes_of_spin_moments_μB": {"Gd": 7.19}}, "list_of_orders": [{"order": "the ground state's order (spins opposed in 2/3 of the Gd–Gd pairs at 3.62 Å)", "energy_meV_per_magnetic_atom": -34}, {"order": "parallel spins", "energy_meV_per_magnetic_atom": 0}, {"order": "spins opposed in 1/3 of the Gd–Gd pairs at 3.62 Å", "energy_meV_per_magnetic_atom": 4.7}, {"order": "spins opposed in all of the Gd–Gd pairs at 3.62 Å", "energy_meV_per_magnetic_atom": 16.5}]}, "structure": {"cell": {"a": 3.62}, "sites": [["Gd", "1a", 0, 0, 0], ["Au", "1b", 0.5, 0.5, 0.5]], "relaxed_in": "r²SCAN", "starting_structure": "a measured one from the Crystallography Open Database"}, "measured": ["The measured magnetic order is antiferromagnetic (quoted by Biswas et al., arXiv:2410.22504, 2024).", "A real order can be non-collinear, or repeat over a longer distance than any of the few arrangements that are calculated."], "ground_state": {"method": "r²SCAN", "program": "dft", "energy_above_hull_meV_per_atom": 38}, "notes_on_the_results": {"notes": ["By their coarse meshes of k-points, the list's energies can be several meV off.", "The crystal lies 38 meV per atom above another structure of this formula, one built by analogy with a form of TbAu, in space group Cmcm.", "Spins are opposed in 2/3 of the Gd–Gd pairs at 3.62 Å and in 2/3 at 5.12 Å. The spins form alternating (110) layers, 2.6 Å apart.", "This is the lowest state found from four collinear starts. The list's distances and energies, per Gd, are from rougher runs with fewer k-points, on the structure relaxed from parallel spins. With the two compared states relaxed and with the full k-points, this state lies 29 meV per Gd below parallel spins.", "In its magnetic order, a distortion strains the crystal by up to 0.9%, which is averaged out in the structure that is given."]}}